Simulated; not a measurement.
{"formula": "CaMg2", "space_group": "I4/mmm", "property": "plasma frequency and Fermi velocity", "method": {"name": "r²SCAN", "program": "The DFT code and BoltzTraP2 26.3.1", "known_error": "In our tests on 28 metals, its plasma frequencies missed the measured ones by 13% in the median and were mostly too high, most of all in the magnets Fe and FeSn, at 1.7 and 2.6 times the measured."}, "notes": ["BoltzTraP2 interpolated the bands from 8410 irreducible k-points. The sums over the Fermi surface are at 300 K, without spin–orbit coupling. The plasma frequency is Drude's, unscreened. All electrons are taken to have one mean free path λ, which isn't calculated. Correlations that make electrons heavier are left out."], "structure": {"cell": {"a": 3.699, "c": 12.333}, "sites": [["Ca", "2a", 0, 0, 0], ["Mg", "4e", 0, 0, 0.3163]], "relaxed_in": "r²SCAN", "starting_structure": "a calculated one from the Materials Project"}, "values": {"plasma_frequency_eV": 5.64, "rms_fermi_velocity_1e5_m_per_s": 8.57, "resistivity_times_mean_free_path_1e-16_ohm_m2": 13.7, "lowest_plasma_frequency_eV": 5.59, "highest_plasma_frequency_eV": 5.74, "resistivity_times_mean_free_path_along_best_axis_1e-16_ohm_m2": 12.4, "resistivity_times_mean_free_path_along_worst_axis_1e-16_ohm_m2": 14.5}, "ground_state": {"method": "r²SCAN", "program": "dft", "energy_above_hull_meV_per_atom": 75, "magnetic_order": "none"}, "notes_on_the_results": {"notes": ["The plasma frequency is 5.59 eV in the ab plane and 5.74 along c, with a root mean square of 5.64. On their own k-mesh, these sums have 0.47 states per eV and atom at the Fermi level.", "The resistivity times λ is 14.5 × 10⁻¹⁶ Ω m² in the ab plane and 12.4 along c, with a harmonic mean of 13.7.", "The remaining notes are on the crystal's structure and ground state.", "The crystal's relaxation began in space group C2/m with 6 atoms in the primitive cell, and ended within 0.03 Å of the higher symmetry of space group I4/mmm.", "The crystal lies 75 meV per atom above another structure of this formula, a measured one (COD 4313238) in space group P6_3/mmc."]}, "run_times": {"this_property": ["r²SCAN single point with band energies, 6 runs (3 atoms, 512 k-points): from 13 s (bands at 166 k-points) to 22 s (bands at 320 k-points) on 4 vCPUs (Intel Xeon), summing to 1.8 min.", "r²SCAN single point with band energies, 4 runs (3 atoms, 512 k-points): from 8 s to 20 s (both of those: bands at 4,205 k-points) on 16 vCPUs, summing to 56 s.", "BoltzTraP2, band interpolation and Boltzmann transport, 4 runs (3 atoms): from 6 s (3 bands, 166 irreducible k-points) to 38 s (4 bands, 2,592 irreducible k-points) on 4 vCPUs (AMD EPYC), summing to 63 s.", "BoltzTraP2, band interpolation and Boltzmann transport (3 atoms, 4 bands, 8,410 irreducible k-points): 4.2 min on 32 vCPUs (AMD EPYC).", "Together these used 2.7 vCPU-hours."]}}